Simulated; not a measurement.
{"formula": "La2Rh2Zn15", "space_group": "R-3m", "property": "plasma frequency and Fermi velocity", "method": {"name": "r²SCAN", "program": "The DFT code and BoltzTraP2 26.3.1", "known_error": "In our tests on 28 metals, its plasma frequencies missed the measured ones by 13% in the median and were mostly too high, most of all in the magnets Fe and FeSn, at 1.7 and 2.6 times the measured."}, "notes": ["BoltzTraP2 interpolated the bands from 12546 irreducible k-points. The sums over the Fermi surface are at 300 K, without spin–orbit coupling. The plasma frequency is Drude's, unscreened. All electrons are taken to have one mean free path λ, which isn't calculated. Correlations that make electrons heavier are left out."], "structure": {"cell": {"a": 9.051, "c": 12.984}, "sites": [["La", "6c", 0, 0, 0.3355], ["Rh", "6c", 0, 0, 0.1106], ["Zn", "9d", 0.5, 0, 0.5], ["Zn", "18f", 0.2773, 0, 0], ["Zn", "18h", 0.1659, 0.8341, 0.1795]], "relaxed_in": "r²SCAN", "starting_structure": "a calculated one from the Alexandria database"}, "values": {"plasma_frequency_eV": 3.37, "rms_fermi_velocity_1e5_m_per_s": 4.43, "resistivity_times_mean_free_path_1e-16_ohm_m2": 20.8, "lowest_plasma_frequency_eV": 2.94, "highest_plasma_frequency_eV": 4.11, "resistivity_times_mean_free_path_along_best_axis_1e-16_ohm_m2": 15.4, "resistivity_times_mean_free_path_along_worst_axis_1e-16_ohm_m2": 25.2}, "ground_state": {"method": "r²SCAN", "program": "dft", "energy_above_hull_meV_per_atom": 28, "magnetic_order": "none"}, "notes_on_the_results": {"notes": ["The plasma frequency is 2.94 eV in the ab plane and 4.11 along c, with a root mean square of 3.37. On their own k-mesh, these sums have 0.36 states per eV and atom at the Fermi level.", "The resistivity times λ is 25.2 × 10⁻¹⁶ Ω m² in the ab plane and 15.4 along c, with a harmonic mean of 20.8."]}, "run_times": {"this_property": ["r²SCAN single point with band energies, 23 runs (19 atoms, 175 k-points): from 12 s (bands at 35 k-points) to 2.2 min (bands at 1,394 k-points) on 16 vCPUs (AMD EPYC), summing to 32 min.", "BoltzTraP2, band interpolation and Boltzmann transport, 5 runs (19 atoms, 8 bands): from 2 s (35 irreducible k-points) to 11 s (1,353 irreducible k-points) on 4 vCPUs (AMD EPYC), summing to 26 s.", "BoltzTraP2, band interpolation and Boltzmann transport, 2 runs (19 atoms, 8 bands): 80 s (3,984 irreducible k-points) and 12 min (12,546 irreducible k-points) on 32 vCPUs.", "Together these used 16 vCPU-hours."]}}